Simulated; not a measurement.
{"formula": "PaPu4O10", "space_group": "I4/m", "property": "magnetic ground state among collinear orders", "method": {"name": "r²SCAN", "program": "dft", "known_error": "On compounds of Ce, Yb and the actinides in our tests, it told rightly whether a magnet has a net moment or is an antiferromagnet in 29 of 41, and gave moments to 30 of 43 that have no magnetic order."}, "notes": ["The moments are spins alone, and a site's is that within a sphere whose radius is about 0.4 of its atom's shortest bond.", "A label such as O1 counts that element's sites, in the structure's order.", "The values with spin–orbit coupling rest on a further run, with no atom moved and the spins started along c. All the others leave it out. A small change in an actinide's spin doesn't show that the coupling matters little.", "The polarisation is averaged over about 0.1 eV.", "Few compounds of Pa have been made, so a missing competing phase is likelier than usual.", "A partly filled 5f shell has several states in r²SCAN, and a calculation can end in one that is up to 0.1 eV per atom above the lowest, with another gap and another ranking of the magnetic orders.", "The moments on plutonium are the spins alone, without the orbital moment, which opposes the spin and is usually as large or larger. The real moments on plutonium, and their order, may be quite different, or they may vanish.", "r²SCAN can give a metal moments that are too large, or that the real one lacks, and can choose the wrong order."], "caution": "Some of these results are doubtful; see the notes after them.", "values": {"magnetic_order": "ferromagnetic", "kind_of_order_is_decided_in_this_method": false, "net_moment_μB_per_formula_unit": 17.0, "magnetisation_T": 1.0, "site_moments_μB": {"Pa": 0.08, "Pu": 3.84, "O1": -0.05, "O2": -0.03}, "spin_polarisation_at_fermi_level_percent": 100, "whole_band_gap_of_the_insulating_spin_eV": 3.72, "with_spin_orbit": {"sizes_of_spin_moments_μB": {"Pu": 3.67}, "net_spin_moment_μB_per_formula_unit": 16.37}, "without_it_on_the_same_k_points": {"sizes_of_spin_moments_μB": {"Pu": 3.84}, "net_spin_moment_μB_per_formula_unit": 17.0}, "list_of_orders": [{"order": "spins opposed in 1/4 of the Pu–Pu pairs at 3.82 Å", "energy_meV_per_magnetic_atom": -3.8}, {"order": "parallel spins", "energy_meV_per_magnetic_atom": 0}, {"order": "spins opposed in half of the Pu–Pu pairs at 3.82 Å", "energy_meV_per_magnetic_atom": 6.6}, {"order": "spins opposed in 3/7 of the Pu–Pu pairs at 3.82 Å", "energy_meV_per_magnetic_atom": 23}]}, "structure": {"cell": {"a": 8.578, "c": 5.403}, "sites": [["Pa", "2a", 0, 0, 0], ["Pu", "8h", 0.1992, 0.4009, 0], ["O", "4d", 0, 0.5, 0.25], ["O", "16i", 0.0992, 0.1947, 0.2459]], "relaxed_in": "r²SCAN", "starting_structure": "a calculated one from the Alexandria database"}, "ground_state": {"method": "r²SCAN", "program": "dft", "energy_above_hull_meV_per_atom": 0}, "notes_on_the_results": {"notes": ["Opposed spins lay about as low or lower in the rougher runs, and that order may not have been relaxed in the structure by which parallel spins then gained, so the kind of order isn't decided.", "By their coarse meshes of k-points, the list's energies can be several meV off.", "This is the lowest state found from ten collinear starts. The list's distances and energies, per Pu, are from rougher runs with fewer k-points, on the structure to which parallel spins first relaxed. With the two compared states relaxed and with the full k-points, none of them lies lower. The list leaves out further states, from +33 up.", "Parallel spins gain 19.0 meV per Pu by a distortion that changes the crystal's symmetry, to which an opposed order led. Much of that gain may come from another filling of the f orbitals, and not from the atoms' moves.", "A distortion to a lower symmetry shifts atoms by up to 0.02 Å, which is averaged out in the structure that is given. Before that averaging, Pu has 8 O at 2.33 to 2.38 Å.", "The ground state's Fermi level lies about 0.2 eV above a gap of about 0.7 eV, with 1 electron between them for every 15 atoms. It is a half-metal, with its gap in the minority spin. r²SCAN puts the filled 5f levels of protactinium and plutonium too high and the empty ones too low, which can close a gap, and then makes its magnetic order and spin polarisation unreliable. Such salts are usually insulators, so the real crystal may well have a gap."]}}